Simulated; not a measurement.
{"formula": "Mn2I3Cl", "space_group": "C2/m", "property": "orbital make-up of the electronic states", "method": {"name": "r²SCAN+U+rVV10 (U = 1.7 eV on Mn), with Löwdin's projections of the states", "program": "our DFT code", "known_error": "In our tests on eleven compounds of Cr to Ni, VASP's U, which acts on other orbitals than our DFT code's, gave the d states 1 to 9 points more of the valence edge, in one made the lowest empty state another band's, and moved the d states' centre up by up to 0.4 eV and the anion's p down by up to 0.6 in the five where those were compared, while another choice of orbitals often changes a share by 10 to 60% of itself."}, "notes": ["Our DFT code projects the states on free atoms' orbitals, made orthogonal by Löwdin's method, and our own script averages over energy, so counts and shares are approximate.", "A shell's centre is the mean energy of the middle 80% of its filled states, over all its element's atoms, and its marks are the means around their 10% and 90% points. Its count includes its share of the bonds, so a formally empty shell has one too.", "Energies are from the valence-band top, and states are counted down to −12 eV, or −17 for I 5p and Cl 3p. A shell may have gaps between its marks, so its centre is a mean and needn't be a level. Weight in a distant band can pull a mark far out, and the centre too.", "The U lowers the filled states of the shell that it acts on and raises the empty ones, so these figures depend on its size.", "The shares of the highest filled and the lowest empty state are means over any states that are degenerate with them. Those within 0.3 eV can differ, since a flatter band nearby can outweigh that state.", "The rest of the states lies in shells that aren't named, such as most elements' outer s, or in no orbital, as between the atoms. Most metals' empty p shells aren't projected on, so their neighbours' counts and shares take in part of that weight.", "These states are calculated without spin–orbit coupling, which would split I 5p.", "The remaining notes are on the crystal's structure and ground state.", "In our tests on five chlorides and bromides, the gap in r²SCAN with a U was up to 1.5 eV too narrow.", "r²SCAN+U+rVV10 can choose the wrong magnetic order, or give one to a crystal that really has none."], "values": {"filled_shells": {"Mn 3d": {"electrons_per_atom": 5.2, "centre_eV": -3.89, "lower_mark_eV": -4.7, "upper_mark_eV": -1.9}, "I 5p": {"electrons_per_atom": 5.5, "centre_eV": -2.04, "lower_mark_eV": -4.0, "upper_mark_eV": -0.6}, "Cl 3p": {"electrons_per_atom": 5.6, "centre_eV": -3.45, "lower_mark_eV": -4.9, "upper_mark_eV": -1.6}}, "shares_within_0.3_eV_of_the_valence_band_top_percent": {"I 5p": 84, "Mn 3d": 13, "Cl 3p": 2, "the rest": 1}, "shares_within_0.3_eV_of_the_conduction_band_bottom_percent": {"Mn 3d": 82, "I 5p": 2, "Cl 3p": 1, "the rest": 15}, "shares_of_the_highest_filled_state_percent": {"I 5p": 87, "Mn 3d": 12}, "shares_of_the_lowest_empty_state_percent": {"Mn 3d": 83, "I 5p": 1, "the rest": 16}}, "structure": {"cell": {"a": 17.825, "b": 4.054, "c": 13.805, "beta": 128.85}, "sites": [["Mn", "4i", 0.2446, 0, 0.1232], ["Mn", "4i", 0.2541, 0, 0.6319], ["I", "4i", 0.1192, 0, 0.1871], ["I", "4i", 0.3715, 0, 0.5464], ["I", "4i", 0.3752, 0, 0.0705], ["Cl", "4i", 0.167, 0, 0.7258]], "relaxed_in": "r²SCAN+U+rVV10 (U = 1.7 eV on Mn)", "starting_structure": "a calculated one from the Alexandria database"}, "ground_state": {"method": "r²SCAN+U+rVV10", "program": "our DFT code", "energy_above_hull_meV_per_atom": 21, "magnetic_order": "antiferromagnetic"}, "run_times": {"this_property": ["Our DFT code, r²SCAN+U+rVV10 single point with density of states (12 atoms, 7×7×7 k-mesh, 14×14×14 k-mesh for the density of states, spin-polarised): 21 min on 16 vCPUs (Intel Xeon)."]}}